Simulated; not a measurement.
{"formula": "RbHIF7", "space_group": "P-1", "property": "refractive index and optical absorption", "method": {"name": "r²SCAN with spin–orbit coupling, by independent particles, with the shift that would give HSE06's gap without the coupling, and without excitons, local fields or phonons", "program": "dft", "known_error": "In our tests it missed 15 measured gaps of compounds of Tl, Pb or Bi by 0.4 eV on average, mostly too low, and eight refractive indices were 4% too high."}, "notes": ["Each transition is smeared by 0.1 eV, which limits how well an onset is placed.", "The onsets rest on HSE06's gap, which is too narrow in such halides, and leave out excitons, which lower a real edge and so take back part of that error. In our tests on five, that gap lay from 1.5 eV under the measured edge of absorption to 0.3 above it.", "The remaining notes are on the crystal's structure and ground state.", "The gap of a halide in r²SCAN is typically 25 to 35% too narrow, by our tests.", "With spin–orbit coupling a gap in r²SCAN is usually too narrow, so it needn't be nearer the real one than the gap without."], "structure": {"cell": {"a": 5.12, "b": 7.986, "c": 8.152, "alpha": 110.05, "beta": 105.22, "gamma": 92.75}, "sites": [["Rb", "2i", 0.1573, 0.3304, 0.2337], ["H", "2i", 0.1906, 0.7081, 0.5563], ["I", "2i", 0.3086, 0.1502, 0.7447], ["F", "2i", 0.0498, 0.8382, 0.5275], ["F", "2i", 0.117, 0.3406, 0.8565], ["F", "2i", 0.2131, 0.0325, 0.8995], ["F", "2i", 0.2797, 0.611, 0.5902], ["F", "2i", 0.4001, 0.9936, 0.2865], ["F", "2i", 0.4239, 0.7247, 0.0319], ["F", "2i", 0.4972, 0.3181, 0.6775]], "relaxed_in": "r²SCAN", "starting_structure": "a guess, made by putting other elements into another crystal's structure, and relaxing or resizing it with learned potentials"}, "values": {"refractive_index_at_long_wavelengths": 1.56, "electronic_permittivity": 2.42, "refractive_index_at_589_nm": 1.57, "refractive_index_at_589_nm_by_polarisation": {"at 57° from c": 1.53, "at 35° from a": 1.58, "at 20° from b": 1.61}, "birefringence_at_long_wavelengths": 0.082, "birefringence_at_589_nm": 0.086, "abbe_number": 43, "onset_of_direct_absorption_at_1_per_μm_eV": 6.14, "onset_above_band_gap_eV": 0.03, "onset_of_direct_absorption_at_10_per_μm_eV": 6.14, "direct_absorption_at_589_nm_per_μm": 0, "efficiency_of_an_ideal_solar_cell_0.5_μm_thick_by_direct_absorption_percent": 0.0}, "ground_state": {"method": "r²SCAN", "program": "dft", "energy_above_hull_meV_per_atom": 0, "magnetic_order": "none"}, "notes_on_the_results": {"notes": ["Every transition is moved up by 1.05 eV, which without the coupling would make the least direct gap 6.50 eV, as in HSE06. The coupling narrows r²SCAN's least direct gap by 0.36 eV, to 5.08 eV, which the shift makes 6.14 eV. It narrows r²SCAN's band gap by 0.36 eV, and the same change turns the 6.47 eV in HSE06 into 6.11 eV.", "Up to 13 eV, the mean ε₂, smoothed by 0.1 eV, has 6 peaks, of which the lowest in energy and the most prominent are 2.7 at 6.3 eV, 3.1 at 7.5 eV, 2.4 at 9.7 eV and 2.0 at 10.6 eV.", "Without the coupling, by the same functional and shift, absorption would reach 1 per μm at 6.50 eV, which is 0.03 eV above its band gap of 6.47 eV; the index at 589 nm would be 1.57; the Abbe number would be 44.2; a film's efficiency would be 0.0%."]}, "run_times": {"this_property": ["r²SCAN single point (20 atoms, 45 k-points): 21 s on 4 vCPUs (Intel Xeon).", "HSE06 single point with band energies (20 atoms, 24 k-points, bands at 4 k-points): 27 s on 16 vCPUs (Intel Xeon).", "r²SCAN+SOC single point with band energies (20 atoms, 45 k-points, with a search for the band edges over many further k-points): 26 s on 16 vCPUs (Intel Xeon).", "r²SCAN+SOC single point with independent-particle optics (20 atoms, 72 k-points, 576-point k-mesh for the optics, 278 bands): 5.3 min on 16 vCPUs (AMD EPYC).", "r²SCAN single point with independent-particle optics, 2 runs (20 atoms, 139 bands): 10 s (60 k-points, 30-point k-mesh for the optics, k·p interpolation between the k-points) and 89 s (72 k-points, 576-point k-mesh for the optics) on 16 vCPUs.", "Together these used 2.1 vCPU-hours."]}}